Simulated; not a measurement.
{"material": "amorphous Fe₈₆P₁₄", "nominal_atomic_percent": {"Fe": 86.0, "P": 14.0}, "how_its_cells_were_made": "The learned potential PET-OMat-S 1.0 cooled 4 melts of about 100 atoms (starting temperature 1500 to 1700 K) at 16 to 19 K/ps, with its pressure corrected to DFT's, to 45% of their starting temperature, and then to 300 K in a few ps. VASP, in r²SCAN at one k-point, with collinear spin from a ferromagnetic start, then relaxed each glass's atoms and volume at 0 K. So fast a quench leaves more disorder than a real glass has, and the composition may really crystallise or unmix.", "cell": "Number 1 of 4. One cell's values scatter about the glass's.", "atoms_in_the_cell": {"Fe": 86, "P": 14}, "structure": {"method": "A learned potential's quench, relaxed in r²SCAN by VASP.", "cubic_cell_side_angstrom": 10.626, "positions_angstrom": {"Fe": [[3.26, 0.71, 8.35], [10.26, 6.95, 0.94], [3.23, 4.17, 0.74], [0.3, 4.34, 4.88], [2.17, 2.96, 9.12], [2.07, 7.32, 10.37], [1.06, 3.04, 0.84], [4.65, 3.97, 9.57], [9.57, 6.31, 4.02], [2.37, 8.7, 2.21], [8.68, 4.2, 8.05], [5.02, 1.33, 3.97], [7.42, 3.53, 1.77], [0.84, 0.83, 10.42], [8.07, 7.84, 0.17], [4.32, 0.09, 1.83], [2.46, 5.14, 6.11], [4.8, 5.93, 7.92], [3.23, 1.59, 0.15], [2.61, 5.32, 8.6], [1.38, 0.36, 2.18], [8.32, 8.33, 7.83], [5.56, 5.22, 5.57], [7.82, 1.85, 8.46], [8.28, 4.71, 5.65], [9.53, 1.91, 1.42], [0.9, 6.98, 5.62], [4.98, 4.29, 2.76], [1.66, 1.44, 4.5], [7.44, 7.14, 5.24], [4.72, 10.02, 5.97], [10.37, 2.61, 8.95], [0.71, 0.51, 8.09], [3.53, 6.45, 2.04], [5.66, 1.7, 6.45], [5.38, 7.79, 6.53], [9.92, 2.33, 6.29], [2.11, 4.26, 3.11], [6.78, 5.53, 9.89], [0.56, 4.94, 9.89], [7.65, 9.9, 9.61], [7.2, 1.23, 2.67], [6.1, 9.44, 4.04], [2.3, 9.97, 6.38], [7.33, 5.3, 3.43], [7.16, 6.17, 7.5], [9.15, 10.08, 1.08], [10.15, 9.01, 9.44], [9.06, 6.33, 9.23], [6.29, 3.88, 7.56], [2.62, 9.87, 10.51], [4.08, 8.82, 8.58], [0.11, 8.86, 6.92], [10.05, 4.58, 2.19], [6.46, 3.2, 4.38], [3.71, 3.3, 4.81], [7.93, 7.68, 2.78], [8.91, 0.06, 7.3], [5.51, 6.84, 3.82], [7.67, 0.72, 5.03], [4.38, 8.41, 0.46], [0.57, 6.94, 8.39], [9.45, 6.53, 6.61], [6.59, 9.41, 1.33], [6.08, 10.2, 7.94], [3.39, 7.84, 4.73], [1.66, 2.52, 6.74], [2.8, 7.45, 7.13], [3.13, 2.19, 2.52], [5.18, 10.49, 10.18], [3.3, 10.25, 3.95], [4.33, 6.21, 10.24], [9.2, 8.9, 5.08], [9.04, 4.05, 10.53], [9.9, 0.64, 3.66], [3.93, 3.42, 7.26], [8.89, 2.99, 3.89], [5.3, 2.45, 1.08], [1.11, 9.21, 4.45], [10.25, 8.62, 2.81], [1.28, 6.6, 3.34], [0.37, 4.63, 7.39], [5.37, 1.81, 8.91], [7.4, 1.31, 0.29], [6.02, 6.71, 1.35], [6.16, 7.88, 9.32]], "P": [[8.2, 5.8, 1.29], [3.49, 1.3, 5.93], [3.61, 5.59, 4.2], [9.36, 0.7, 9.67], [0.11, 0.26, 5.79], [8.22, 9.87, 3.14], [1.79, 9.04, 8.5], [1.46, 5.56, 1.29], [4.6, 8.52, 2.67], [6.84, 3.29, 9.94], [7.11, 9.36, 6.14], [0.46, 2.6, 3.03], [0.63, 9.12, 0.84], [7.74, 2.62, 6.28]]}}, "density": {"method": "The volume that VASP's r²SCAN gave after the learned potential's quench.", "known_error": "Against 31 measured amorphous metals it was 3% high on average, and its root-mean-square error in a change was 9%.", "g_per_cm3": 7.25}}